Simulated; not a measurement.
{"formula": "La4Sb2N2Se", "space_group": "C2/m", "property": "Mössbauer parameters", "of": {"nucleus": "121Sb"}, "method": {"name": "r²SCAN+rVV10", "program": "dft", "known_error": "In our tests its isomer shifts missed 16 measured ones by 0.5 mm/s on average, and its quadrupole couplings missed 83 measured ones of various elements, three of them Sb's, by 10% in the median."}, "notes": ["The parameters are for atoms at rest. Velocities are for the γ ray of 37.13 keV. The coupling is eQVzz, for the ground level's tabulated quadrupole moment Q of −543 mb (Stone, IAEA, INDC(NDS)-0833, 2021).", "The isomer shift is against InSb, from the density at the nucleus by a straight line that is fitted to the measured shifts of 16 sites. In our tests that line put InSb itself at +0.47 mm/s, and not at zero. How well it ranks similar crystals hasn't been tested.", "Spin–orbit coupling is left out, which can move the gradients at and beside Sb. In our tests it moved some heavy elements' by next to nothing, and Bi's in Bi₂Se₃ by over half."], "caution": "The crystal's structure or ground state is in some doubt; see the notes after the results.", "values": {"sites": {"Sb": {"isomer_shift_mm_per_s": 0.29, "quadrupole_coupling_mm_per_s": -19.16, "Vzz_1e21_V_per_m2": 43.7, "asymmetry": 0.02, "Vzz_axis": "towards a neighbouring Sb"}}}, "structure": {"cell": {"a": 15.978, "b": 4.367, "c": 8.581, "beta": 118.79}, "sites": [["La", "4i", 0.2249, 0, 0.1405], ["La", "4i", 0.4784, 0, 0.2271], ["Sb", "4i", 0.1009, 0, 0.5647], ["N", "4i", 0.3241, 0, 0.013], ["Se", "2a", 0, 0, 0]], "relaxed_in": "r²SCAN+rVV10", "starting_structure": "a calculated one from the Alexandria database"}, "ground_state": {"method": "r²SCAN+rVV10", "program": "dft", "energy_above_hull_meV_per_atom": 44, "magnetic_order": "none"}, "notes_on_the_results": {"notes": ["By Löwdin's projections, Sb's valence shell holds 1.62 s and 3.75 p electrons, of which the p orbital along the axis of Vzz holds 0.95 electrons, and the two across it 1.40 each on average. These counts move charge from anions to cations, so they compare only between sites with like neighbours, and to about 0.03 electron. In our tests such counts followed large changes of a gradient, but not always those of about 10%. In a few test crystals an s electron was worth about −19 mm/s of shift, and a p electron +1.", "The remaining notes are on the crystal's structure and ground state.", "The ground state's bands, in r²SCAN+rVV10, touch or overlap only slightly, and that functional can close a real gap."]}, "run_times": {"this_property": ["r²SCAN+rVV10 single point with electric field gradients, 2 runs (9 atoms): 23 s (768 k-points) and 38 s (1,600 k-points) on 16 vCPUs (AMD EPYC).", "r²SCAN+rVV10 single point (9 atoms, 384 k-points): 21 s on 16 vCPUs (AMD EPYC).", "Together these used 22 vCPU-minutes."]}}